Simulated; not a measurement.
{"formula": "ZnFe2O4", "space_group": "Fd-3m", "property": "relaxed structure and ground state", "method": {"name": "AM05", "program": "VASP 6.6.1", "in_general": "The crystal is relaxed with density functional theory in VASP, a plane-wave PAW code, using AM05, a GGA functional, with spin. DFT starts from a learned potential's guess (PET-MAD or PET-OMat) where that lies near the starting structure, and from the starting structure too where the guess goes far. A few collinear magnetic orders are tried wherever a moment survives, and the relaxation keeps the starting symmetry unless such an order lowers it. All this is at 0 K, for perfectly ordered crystals, without zero-point energy, spin–orbit coupling, a Hubbard U or long-range dispersion forces. VASP gives the energies, forces and stresses, and our own optimiser moves the atoms and the cell, with the stress corrected for the finite cutoff.", "caveats": ["The ground state's runs didn't search the filling of the open d or f shell, so a state of lower energy, perhaps with a gap, may have been missed."]}, "values": {"volume_Å3_per_atom": 9.39, "density_g_per_cm3": 6.09, "band_gap_eV": 0.0, "magnetic_order": "ferromagnetic", "net_spin_moment_μB_per_formula_unit": 2.0, "largest_atomic_spin_moment_μB": 0.9}, "structure": {"origin_choice": 2, "cell": {"a": 8.07}, "sites": [["Zn", "8a", 0.125, 0.125, 0.125], ["Fe", "16d", 0.5, 0.5, 0.5], ["O", "32e", 0.2633, 0.2633, 0.2633]], "relaxed_in": "AM05", "starting_structure": "a measured one from the Crystallography Open Database", "before_relaxation": {"space_group": "Fd-3m", "origin_choice": 2, "cell": {"a": 8.441}, "sites": [["Zn", "8a", 0.125, 0.125, 0.125], ["Fe", "16d", 0.5, 0.5, 0.5], ["O", "32e", 0.2605, 0.2605, 0.2605]]}}, "measured": ["Measured at an unlisted temperature: a = 8.441 Å (Levy et al., Physics and Chemistry of Minerals, 2000; COD 9006893). The relaxed volume is 12.6% smaller. In the measured cell, the relaxed fractional coordinates put every atom within 0.05 Å of its measured place."], "notes_on_the_results": {"notes": ["Relaxed ZnFe₂O₄: space group Fd-3m, 14 atoms in the primitive cell, 9.39 Å³ per atom, 6.09 g/cm³", "Neighbours: Zn has 4 O at 1.93 Å [ZnO₄ tetrahedron]. Fe has 6 O at 1.92 Å [FeO₆ octahedron, angles 83 to 97°]. O has 3 Fe at 1.92 Å and 1 Zn at 1.93 Å. The shortest Fe–Fe distance is 2.85 Å, Zn–Fe 3.35 Å and Zn–Zn 3.49 Å.", "Elemental O couldn't be calculated in AM05, so there is no formation energy.", "Magnetism: ferromagnetic, with a net moment of 2.00 μB per formula unit (μ₀M = 0.355 T). The moments within atomic spheres, whose radii are about 0.4 of each atom's shortest bond and so grow with it, are Fe 0.90 μB.", "This is the lowest state found from 20 collinear starts. On one structure close to the final one, rougher runs with fewer k-points give the states these energies in meV per Fe, by the share of Fe–Fe pairs that are opposed: parallel, 0; 1/4 at 2.85 Å and half at 4.94 Å, +18.6; 1/3 at 2.85 Å and 2/3 at 4.94 Å, +28; 2/3 at 2.85 Å and 2/3 at 4.94 Å, +49. With each relaxed and with the full k-points, the best other state lies 6.1 meV per Fe higher. The list leaves out further states, from +55 up.", "The Fe ions lie on a symmetry axis with their d level partly filled, and no run started from a Jahn–Teller distortion that alternates from ion to ion. So AM05 could have missed a gap that needs such a distortion, or an order of the orbitals or charges.", "One state with high spins, which needn't be the lowest such, was run with the full k-points, and lies 49 meV per atom higher, with 10.48 Å³ per atom and moments of up to 3.48 μB within atomic spheres.", "Band gap (AM05): none, so it is a metal. The density of states at the Fermi level, averaged over about 0.1 eV, is 0.94 per eV per atom. Its spin polarisation is 100%, in favour of the minority spin. It is a half-metal: the majority spin has a gap of 0.90 eV, with the Fermi level 0.66 eV above the gap's lower edge."]}, "run_times": {"this_calculation": ["VASP, AM05 single point, 26 runs (14 atoms): from 33 s (3×3×3 k-mesh, spin-polarised, light settings) to 4.4 min (7×7×7 k-mesh, spin-polarised) on 16 vCPUs, summing to 40 min.", "VASP, AM05 single point, 8 runs (28 atoms, spin-polarised): from 96 s to 21 min (both of those: 64 k-points, light settings) on 32 vCPUs, summing to 66 min.", "The learned potential PET-OMat, finite-difference Hessian to precondition DFT's relaxation, 7 runs: from 10 s to 21 s (both of those: 14 atoms) on 4 vCPUs, summing to 1.8 min.", "VASP, AM05 relaxation, 5 runs (14 atoms): from 2.5 min (5×5×5 k-mesh, 5 steps) to 7.8 min (144 k-points, spin-polarised, 4 steps) on 16 vCPUs, summing to 26 min.", "VASP, AM05 relaxation, 2 runs (28 atoms, spin-polarised): 11 min (64 k-points, 5 steps) and 22 min (108 k-points, 6 steps) on 32 vCPUs.", "VASP, AM05 single point with band energies (14 atoms, 7×7×7 k-mesh, bands at 64 k-points, spin-polarised): 4.6 min on 16 vCPUs (AMD EPYC).", "Together these used 72 vCPU-hours."]}}